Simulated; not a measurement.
{"formula": "POF", "space_group": "Pna2_1", "property": "spin–orbit splittings at the band edges", "method": {"name": "r²SCAN with spin–orbit coupling", "program": "dft", "known_error": "In our tests on 11 semiconductors with no atom heavier than tellurium, r²SCAN's split-off energies were typically 5% under the measured ones (in Carrier and Wei, arXiv:cond-mat/0403409), while its gaps are usually too narrow, and its spin splittings have had only one test against measurement (Sakano et al., arXiv:1205.3005)."}, "notes": ["The bands, and so the gap, were made self-consistent with spin–orbit coupling, with no atom moved.", "The remaining notes are on the crystal's structure and ground state.", "The gap in r²SCAN+rVV10 is typically 20 to 30% too narrow, by our tests."], "caution": "The crystal's structure or ground state is in some doubt; see the notes after the results.", "structure": {"cell": {"a": 4.985, "b": 8.974, "c": 4.238}, "sites": [["P", "4a", 0.2049, 0.0238, 0], ["O", "4a", 0.0604, 0.9326, 0.2807], ["F", "4a", 0.222, 0.1824, 0.1634]], "relaxed_in": "r²SCAN+rVV10", "starting_structure": "a calculated one from the Alexandria database"}, "values": {"r²SCAN_gap_without_the_coupling_eV": 3.82, "r²SCAN_gap_with_the_coupling_eV": 3.82, "valence_top_at": "Γ", "conduction_bottom_at": "Γ", "valence_spin_splitting_meV": 0, "valence_spin_splitting_coefficient_α_eV_Å": "under 0.05", "conduction_spin_splitting_meV": 0, "conduction_spin_splitting_coefficient_α_eV_Å": "under 0.05"}, "ground_state": {"method": "r²SCAN+rVV10", "program": "dft", "energy_above_hull_meV_per_atom": 136, "magnetic_order": "none"}, "notes_on_the_results": {"notes": ["Without the coupling, neither edge is a threefold level that lies clear of the other bands, so no split-off energy is given.", "Spins at the valence edge: the band's two branches lie within 1 meV of each other. Near Γ they have no splitting that is linear in k, or one with a coefficient under 0.05 eV Å. The fit gives about 0.015, which is too small to be resolved here.", "Spins at the conduction edge: the band's two branches lie within 1 meV of each other. Near Γ they have no splitting that is linear in k, or one with a coefficient under 0.05 eV Å. The fit gives about 0.015, which is too small to be resolved here.", "The remaining notes are on the crystal's structure and ground state.", "The crystal's relaxation moved far from the starting structure."]}, "run_times": {"this_property": ["r²SCAN single point, 2 runs (12 atoms): 7 s (48 k-points) and 11 s (210 k-points) on 4 vCPUs (AMD EPYC).", "r²SCAN single point with band energies, 2 runs (12 atoms, 48 k-points): 5 s (bands at 4 k-points) and 17 s (bands at 86 k-points) on 4 vCPUs.", "r²SCAN+SOC single point with band energies (12 atoms, 48 k-points, with a search for the band edges over many further k-points): 21 s on 16 vCPUs (AMD EPYC).", "Together these used 8.3 vCPU-minutes."]}}